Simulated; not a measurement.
{"defect": "O in place of N", "place": "1.1 Å into the Al₀.₂₅Ga₀.₇₅N from interface 2, the N face, (000-1), of Al₀.₂₅Ga₀.₇₅N under Al₂O₃", "stack": "Al₂O₃ on Al₀.₂₅Ga₀.₇₅N(0001)", "series": ["O on the N site of Al₀.₂₅Ga₀.₇₅N in a stack of Al₂O₃ on Al₀.₂₅Ga₀.₇₅N(0001), by its depth at interface 2, the N face, (000-1), of Al₀.₂₅Ga₀.₇₅N under Al₂O₃"], "model": "The clean cell has 285 atoms and is 11.5 × 11.5 Å in the plane. It repeats 13 Å of Al₀.₂₅Ga₀.₇₅N and 11 Å of amorphous Al₂O₃, with no vacuum. The cell is a periodic stack of 13 Å of Al₀.₂₅Ga₀.₇₅N(0001), at GaN's r²SCAN lattice in the plane, and 11 Å of amorphous Al₂O₃, of about 3.2 g/cm³. The alloy's Al atoms lie at random, while its band edges are those of an ordered crystal. The channel's two faces have 12 N–Al, 10 Ga–O, 4 Al–O, 3 N–H and 1 Ga–H bonds. The film has just enough oxygen to close every shell. The learned potentials NEP89 and PET-MAD melted the film and cooled it over about 110 ps, with restraints that kept the faces' chosen bonds, the layers and a small dipole, and hindered its crystallising. It was chosen from several such quenches for a clean gap and a weak field in the channel, in r²SCAN, as Al₂O₃ on GaN(0001), whose elements were then changed. r²SCAN made and undid 24 defects in it, to let it settle, and relaxed its atoms and its period. A real interface has many local structures, and this is only one model. The disorder of so small a cell leaves a built-in field of about 0.6 V/nm in the film, in HSE06, which shifts its levels with depth. The Al₂O₃ has partly ordered, following the crystal, with its O in five planes, so it is no true glass, though its band edges are taken as the glass's.", "method": "Plane-wave PAW DFT in our DFT code, with waves that fade out about a cutoff of 510 eV and end at 561, the one k-point (¼, ¼, ¼) and 0.01 eV of Gaussian smearing. The meta-GGA r²SCAN and the screened hybrid HSE06 each relaxed all the atoms, at a fixed lattice. The learned potential PET-MAD, which knows no charge, relaxed 52 starts near this site and proposed 14 forms. Rough neutral single points, and then the relaxed states' orbitals, suggested which charges could be stable with the Fermi level between about -1.0 and 4.4 eV on HSE06's scale below. No charge past ±4 was tried, nor past ±2 in a cell that differs from the clean one only by an O atom or an added H. r²SCAN relaxed the likeliest forms, and some that were built by rule, with the charge +1 or 0. In each charge that it held, it also relaxed any new form among the lowest two that another learned potential found from those forms and 32 or more distortions. That search had two rounds, whose starts and forms are counted together, repeats included. The second had more and other distortions, and handed up to twice as many forms to r²SCAN. HSE06 relaxed the lowest of them and further starts, with the charge +1, 0 or −1. Each charge's lowest state was then solved again, in every functional, with a free spin and a search for lower electronic states. A charge counts only if it stays at the defect. Its periodic images are removed by this study's own solution of Komsa and Pasquarello's model, with a Gaussian charge and a fitted dipole between layers of calculated permittivity, lined up at the far atoms. As a check, HSE06 relaxed each state again in a cell of twice the area, without that search. A layer's band edges are calculated apart, in the same functional on a k-mesh, and lined up by the potential at its inner atoms. They are the bulk material's, and lack a thin layer's confinement, though a monolayer's are those of the lone sheet. A crystal's have r²SCAN's shift from spin–orbit coupling, which nothing else has, and a glass's lie in the tails of its bands. No energy has vibrations or temperature.", "known_errors": "Against 10 measured levels of dangling bonds at Si and SiC under SiO₂, HSE06 was 0.58 eV off on average (28% of the gap). That failed our check, as it did no better between like cases than predicting no change. On Si its +1/0 levels were on average 0.31 eV too low (28%), and its 0/−1 levels 0.13 eV too high (12%). On SiC those of a C adatom over a second-layer C, which may not be the measured centre, were 2.01 eV too high (62%). On the hollow site, which was tried afterwards, its +1/0 level was 0.43 eV too low (13%), and its 0/−1 level 0.92 eV too high (28%). Against 46 measured levels of main-group defects in bulk crystals, placed in the middle of such stacks' channels, HSE06 gave a value for 43, and was 0.13 eV off on average (7% of the gap). That missed our marks, but beat predicting no change between like cases. Against 24 measured levels of transition metals placed likewise, HSE06 was 0.18 eV off on average (13% of the gap). That passed our check. Against 9 measured levels in insulators, which are less surely assigned, HSE06 gave a value for 7, and was 0.54 eV off on average (8% of the insulator's calculated gap), mostly too low. That missed our marks, but beat predicting no change between like cases. Against 36 measured valence offsets at insulators, HSE06 was 0.73 eV off on average (36% of their size), mostly too low. That missed our marks, but beat predicting no change between like cases. HSE06's isotropic hyperfine couplings were a median of 22% from 9 measured ones. That missed our marks, but beat predicting no change between like cases. This stack's HSE06 barrier for holes from Al₀.₂₅Ga₀.₇₅N into amorphous Al₂O₃, at its (0001) face, is 0.77 eV (77%) under the median of 2 laboratories' measurements. This stack's HSE06 barrier for electrons from Al₀.₂₅Ga₀.₇₅N into amorphous Al₂O₃, at its (0001) face, is 0.64 eV (30%) under one laboratory's measurement. A 4×4 k-mesh moved r²SCAN's formation energies of seven defects by up to 0.03 eV (about 1%) in a stack on Si that is 12 Å wide, and a Si vacancy's by 0.18 eV (about 5%) in one of 11 Å. The search for forms had one round unless the method says two, and it can miss a lower one, above all in a glass. After one round, a harder search put some charge over 0.1 eV lower in r²SCAN in 18 of 70 random defects, by 0.55 eV on average (19% of those formation energies) and up to 1.3. After two, a third round did so in 8 of 50 others, by 0.47 eV on average (23% of those formation energies) and up to 1.0. A state with fewer than two unpaired electrons had our DFT code's light search for lower electronic states, and its standard one lowered none of 180 such states. In 139 defects, VASP's r²SCAN levels on the same structures differed by 0.02 eV on average (0.8% of the first layer's HSE06 gap).", "notes": ["At a level outside the gap of Al₀.₂₅Ga₀.₇₅N, one of the two charges would in time give its carrier to those bands. It stays at the defect here, since this thin cell's gap is wider or its own atoms hold it."], "conventions": "Edges, levels and orbitals count from each functional's own valence edge of Al₀.₂₅Ga₀.₇₅N, where that layer comes nearest to the defect. A formation energy has the Fermi level there, and exchanges atoms with O₂ molecules and N₂ molecules. Atoms keep their numbers in the clean stack. The near atoms' places count from the defect's centre, with z across the layers. Each is at its periodic image nearest that, so a bond may cross the cell's edge. An IAO charge is an atom's charge in our DFT code's intrinsic atomic orbitals. A distortion includes any shift of whole layers against each other, which so small a cell can exaggerate.", "the_site_in_the_clean_stack_in_HSE06": {"atoms": [{"atom": "N11", "bonds_angstrom": ["Ga 1.944", "Ga 1.946", "Ga 1.953", "Al 2.074"], "bond_angles_degrees": [106.7, 108.0, 109.1, 110.1, 110.1, 112.8], "iao_charge": -0.86}]}, "band_edges_eV": {"HSE06": {"Al₀.₂₅Ga₀.₇₅N": {"valence": 0.0, "conduction": 3.71}, "amorphous Al₂O₃": {"valence": -1.03, "conduction": 4.41}}, "HISS": {"Al₀.₂₅Ga₀.₇₅N": {"valence": 0.0, "conduction": 4.6}, "amorphous Al₂O₃": {"valence": -1.26, "conduction": 5.24}}, "TASK": {"Al₀.₂₅Ga₀.₇₅N": {"valence": 0.0, "conduction": 3.67}, "amorphous Al₂O₃": {"valence": -0.84, "conduction": 5.27}}, "r²SCAN": {"Al₀.₂₅Ga₀.₇₅N": {"valence": 0.0, "conduction": 2.89}, "amorphous Al₂O₃": {"valence": -0.76, "conduction": 3.61}}, "G₀W₀ from HSE06, in the bulk crystal, on HSE06's scale, with no like correction to the defect's levels": {"known_error": "G₀W₀'s edges aren't shown to be better than the hybrids'. It has no vertex terms or vibrations, its gap of Si is 1.41 eV, or 26% over the 1.12 measured at room temperature, and a start from r²SCAN made seven crystals' gaps 6 to 15% narrower.", "Al₀.₂₅Ga₀.₇₅N": {"valence": -0.83, "conduction": 3.65}}}, "lowest held charges as the Fermi level rises through the gap of Al₀.₂₅Ga₀.₇₅N": {"HSE06": ["+1"], "HISS": ["+1"], "TASK": ["+1"], "r²SCAN": ["+1"]}, "charge_transition_levels": [{"charges": "+1/−1", "eV": {"HSE06": 4.3, "HISS": 4.88, "TASK": 4.06}, "against Al₀.₂₅Ga₀.₇₅N": {"over the conduction edge": ["HSE06", "HISS", "TASK"]}, "in_HSE06": {"both_charges_can_be_the_lowest": true, "mass_weighted_distortion_angstrom_root_u": 5.9, "note": "The two charges differ in their bonds, so the distortion and any relaxation energy include that rebonding, which may have a barrier.", "from the edges of Al₀.₂₅Ga₀.₇₅N, eV": {"over_valence": 4.3, "under_conduction": -0.58}, "from the edges of amorphous Al₂O₃, eV": {"over_valence": 5.33, "under_conduction": 0.11}, "eV in a cell of twice the area": 4.29}}], "charge_states": [{"charge": "+1", "formation_energy_eV": {"HSE06": -4.96, "HISS": -5.55, "r²SCAN": -4.38}, "in_HSE06": {"net_spin_moment_mu_B": 0, "atoms": [{"atom": "O286", "bonds_angstrom": {"Ga29": 1.944, "Ga26": 1.949, "Ga25": 1.953}, "bond_angles_degrees": [113.0, 113.3, 115.6], "iao_charge": -0.73}], "new_bonds_angstrom": {"Ga25–O286": 1.95, "Ga26–O286": 1.95, "Ga29–O286": 1.94}, "largest_move_of_a_host_atom_angstrom": {"within 5 Å": 0.32, "beyond": 0.14}, "included_correction_for_periodic_images_eV": 0.11, "near_atoms_angstrom": {"O286": [0.0, 0.0, 0.0], "Ga29": [1.8, 0.51, 0.53], "Ga26": [-1.35, 1.31, 0.52], "Ga25": [-0.51, -1.84, 0.41], "Al251": [0.09, 0.0, -2.67], "O187": [0.49, 1.7, -2.21], "O198": [-1.64, -0.35, -2.37], "N40": [-0.44, -1.79, 2.37], "O285": [1.37, -1.24, -2.37], "Ga56": [-0.01, -0.01, 3.04], "N41": [-1.32, 1.3, 2.43], "N44": [1.78, 0.51, 2.45], "N13": [3.09, -0.71, -0.23], "N14": [2.19, 2.33, -0.01], "N12": [-0.91, 3.07, -0.15], "N8": [-3.11, 0.78, -0.12], "N10": [0.88, -3.09, -0.19]}}, "change of HSE06's formation energy in a cell of twice the area, eV": 0.01}, {"charge": "−1", "formation_energy_eV": {"HSE06": 3.63, "HISS": 4.21}, "in_HSE06": {"net_spin_moment_mu_B": 0, "atoms": [{"atom": "O286", "bonds_angstrom": {"Al251": 1.825, "Ga29": 1.871, "Ga25": 2.011}, "bond_angles_degrees": [107.9, 119.1, 132.6], "iao_charge": -0.81}], "new_bonds_angstrom": {"Ga25–Ga26": 2.75, "Ga25–O286": 2.01, "Ga29–O286": 1.87, "Al251–O286": 1.82}, "largest_move_of_a_host_atom_angstrom": {"within 5 Å": 0.28, "beyond": 0.09}, "localised_orbitals": [{"eV": 3.12, "spin": "both", "filling": 1.0, "share_on_the_near_atoms": 0.62, "largest_shares": {"Ga26": 0.26, "O286": 0.14, "Ga25": 0.12, "N41": 0.08}}], "included_correction_for_periodic_images_eV": 0.1, "near_atoms_angstrom": {"O286": [0.52, -0.21, -0.7], "Ga25": [-0.55, -1.55, 0.36], "Ga26": [-1.35, 1.08, 0.59], "Ga29": [1.83, 0.5, 0.44], "Al251": [0.21, -0.05, -2.49], "O198": [-1.64, -0.35, -2.42], "O187": [0.52, 1.79, -2.3], "Ga56": [-0.06, 0.03, 3.0], "N44": [1.75, 0.51, 2.39], "N40": [-0.44, -1.78, 2.4], "N12": [-0.94, 3.01, -0.12], "N10": [0.86, -3.06, -0.17], "N14": [2.2, 2.35, -0.03], "N41": [-1.39, 1.37, 2.57], "N13": [3.18, -0.74, -0.21], "N8": [-3.23, 0.81, -0.14], "O285": [1.55, -1.41, -2.6]}}, "change of HSE06's formation energy in a cell of twice the area, eV": 0.0, "higher_forms_without_the_electronic_search": {"HSE06": [{"eV_higher": 1.06, "net_spin_moment_mu_B": 0, "new_bonds_angstrom": {"Al20–Ga25": 2.49, "Ga26–O286": 1.91, "Ga29–O286": 1.91, "Al251–O286": 2.19}}]}}], "to_add_to_HSE06's_formation_energies_eV": {"with O from amorphous Al₂O₃ that is in equilibrium with the element Al": 5.0}, "charges_tried_and_not_held": {"HSE06": {"0": "an electron lay in the stack's own empty states, wholly or in part"}, "r²SCAN": {"0": "an electron lay in the stack's own empty states, wholly or in part"}}, "agreement_of_the_functionals": {"formation_energies_of_one_sign": "2 of 2"}, "run_times": ["r²SCAN relaxation in our DFT code (285 atoms): 55 s on 16 vCPUs (AMD EPYC).", "search of the defect's forms with the learned potential PET-MAD, 2 runs (285 atoms): 274 to 281 s each on 16 vCPUs (AMD EPYC).", "r²SCAN single point with a search for lower states in our DFT code (285 atoms): 111 s on 16 vCPUs (AMD EPYC).", "r²SCAN rough single points on the proposed forms in our DFT code, 2 runs (285 atoms): 141 to 153 s each on 16 vCPUs (AMD EPYC 9755).", "r²SCAN relaxation in our DFT code, 6 runs (285 atoms): 12 to 16 s each on one H100.", "relaxations with a learned potential, and not DFT, 2 runs (285 atoms): 8 to 14 s each on one shared H100.", "r²SCAN single point with a search for lower states in our DFT code (285 atoms): 15 s on one H100.", "HSE06 relaxation in our DFT code (285 atoms): 322 s on 16 vCPUs (AMD EPYC).", "HSE06 single point with a search for lower states in our DFT code (285 atoms): 36 s on one H200.", "HSE06 relaxation in our DFT code, 7 runs (285 to 570 atoms): 15 to 53 s each on one H100.", "HSE06 single point with a search for lower states in our DFT code, 2 runs (285 atoms): 36 to 37 s each on one H100.", "HISS single point with a search for lower states in our DFT code, 2 runs (285 atoms): 50 to 61 s each on one H100.", "HISS single point with a search for lower states in our DFT code (285 atoms): 59 s on one H200.", "TASK single point with a search for lower states in our DFT code, 2 runs (285 atoms): 18 s each on one H100.", "TASK single point with a search for lower states in our DFT code (285 atoms): 141 s on 16 vCPUs (AMD EPYC).", "HSE06 relaxation in our DFT code (570 atoms): 31 s on one H200."]}